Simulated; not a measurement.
{"formula": "Cs2HfO3", "space_group": "Cmcm", "property": "relaxed structure and formation energy", "method": {"name": "r²SCAN", "program": "dft", "known_error": "On oxides and halides in our tests, it missed measured formation enthalpies by 0.07 eV per atom and volumes by 1% on average. Its competing phases and elements may have used any of our builds. Put on one zero, their energies agreed within 0.13 meV per atom in nine of ten, but about one magnetic run in fifty ended in another state."}, "notes": ["A learned potential took the relaxation's first steps, and DFT finished it. No distortion of lower symmetry was looked for, except any that an order of spins or orbitals brings, so the crystal may be unstable against one.", "The values with spin–orbit coupling rest on a further run, with no atom moved. All the others leave it out.", "The hull is built from a list of measured and predicted phases of these elements, in the same method. Most of those were relaxed by a learned potential and then loosely by DFT, which in a few left the potential's cell as it was.", "In our tests the cohesive energies of 22 transition metals missed by 0.4 eV per atom on average, and a compound carries its elements' errors in proportion.", "A label such as O1 counts that element's sites, in the structure's order.", "The formation energy is relative to bcc Cs, hcp Hf and O₂ molecules.", "The relaxed crystal is itself among the listed phases, one from the Materials Project.", "The gap in r²SCAN is typically 20 to 30% too narrow, by our tests."], "structure": {"cell": {"a": 11.332, "b": 7.737, "c": 5.893}, "sites": [["Cs", "8g", 0.1628, 0.146, 0.25], ["Hf", "4c", 0, 0.5817, 0.25], ["O", "4c", 0, 0.8284, 0.25], ["O", "8e", 0.3831, 0, 0]], "relaxed_in": "r²SCAN", "before_relaxation": {"source": "a calculated one from the Materials Project", "space_group": "Cmcm", "cell": {"a": 11.331, "b": 7.74, "c": 5.87}, "sites": [["Cs", "8g", 0.1627, 0.146, 0.25], ["Hf", "4c", 0, 0.5815, 0.25], ["O", "4c", 0, 0.828, 0.25], ["O", "8e", 0.3836, 0, 0]]}}, "values": {"formation_energy_eV_per_atom": -2.696, "energy_above_hull_meV_per_atom": 0, "cohesive_energy_eV_per_atom": 5.4, "band_gap_eV": 4.56, "gap_is_direct": true, "least_direct_gap_eV": 4.56, "density_g_per_cm3": 6.33, "volume_Å3_per_atom": 21.53, "magnetic_order": "none", "formation_energy_with_spin_orbit_eV_per_atom": -2.696, "band_gap_with_spin_orbit_eV": 4.53, "least_direct_gap_with_spin_orbit_eV": 4.53, "dimensions_of_bonding": 3, "is_polar": false, "nearest_neighbours_Å": {"Hf–O": 1.91, "Cs–O": 3.07}, "neighbours": {"Cs": "7 O at 3.07 to 3.48 Å [1 more O at 4.07 Å]", "Hf": "5 O (1 at 1.91 and 4 at 2.08 Å) [HfO₅ square pyramid]", "O1": "1 Hf at 1.91 Å and 6 Cs (2 at 3.07 and 4 at 3.48 Å)", "O2": "2 Hf at 2.08 Å (101° apart) and 4 Cs (2 at 3.11 and 2 at 3.15 Å)"}, "shortest_distances_of_other_pairs_Å": {"Hf–Hf": 3.21, "Cs–Cs": 3.69, "Cs–Hf": 3.84}, "lowest_mixture_of_other_formulas": [{"formula": "Cs2Hf2O5", "space_group": "C2/m", "share_of_atoms": 0.5, "formation_energy_eV_per_atom": -3.026, "structure_is_from": "Alexandria"}, {"formula": "Cs4HfO4", "space_group": "P2_1/c", "share_of_atoms": 0.5, "formation_energy_eV_per_atom": -2.225, "structure_is_from": "the Materials Project"}], "energy_above_that_mixture_meV_per_atom": -71}, "notes_on_the_results": {"notes": ["Through its 5 O, Hf shares edges with 2 Hf. That count leaves out Cs.", "Learned potentials relaxed some other structures of this formula and put them higher, and DFT didn't calculate them. The nearest are in space groups Cmce and P2_1/c, and are estimated to lie about 85 and 110 meV per atom higher.", "No moments survive from a start with parallel spins.", "The band gap is direct, at the zone-boundary point k = (1, 0, 0). Here k is in the reciprocal axes of the conventional cell."]}, "run_times": {"relaxation_and_ground_state": ["The learned potential PET-MAD, first guess at the structure, which DFT may not use (12 atoms): 16 s on 4 vCPUs (AMD EPYC).", "r²SCAN single point, 2 runs (12 atoms): 6 s (24 k-points) and 8 s (36 k-points, spin-polarised) on 4 vCPUs.", "r²SCAN single point (12 atoms, 160 k-points): 12 s on 16 vCPUs (Intel Xeon).", "r²SCAN relaxation (12 atoms, 36 k-points, 5 steps): 8 s on 4 vCPUs (AMD EPYC).", "r²SCAN single point with band energies, 2 runs (12 atoms, 36 k-points): 10 s (bands at 56 k-points) and 18 s (bands at 7 k-points) on 4 vCPUs.", "r²SCAN single point with band energies (12 atoms, 36 k-points, bands at 22 k-points): 5 s on 16 vCPUs (AMD EPYC).", "r²SCAN+SOC single point with band energies (12 atoms, 24 k-points, bands at 10 k-points): 23 s on 4 vCPUs (Intel Xeon 6975P-C).", "Together these used 10 vCPU-minutes."]}}